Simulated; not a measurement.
{"formula": "Ag2GaTeSe4", "space_group": "P1", "property": "Bader charges", "method": {"name": "r²SCAN+rVV10, with Bader's analysis of the density", "program": "our DFT code", "known_error": "In our tests on over 100 crystals, our DFT code's and VASP's mean charges of an element differed by 0.01 e in the median, and by about 0.3 e at most, in perchlorates, where our DFT code's match a calculation with all the electrons."}, "notes": ["Sites are numbered by element in the order of the structure's list, and are given only where an element's atoms differ by 0.05 e or more.", "A Bader charge is not an oxidation state: in a salt it's usually smaller, and in an alloy it also counts how the atoms share the space.", "Our own script averages the atoms' charges, and gives any maximum of the density on a bond between two like atoms of a non-metal or metalloid to those atoms.", "Electrons between the atoms, as in an electride, count as an atom's unless the density has a maximum there.", "The values leave out spin–orbit coupling."], "values": {"mean_charges_e": {"Ag": 0.33, "Ga": 1.05, "Te": 0.56, "Se": -0.57}, "charges_of_unlike_sites_e": {"Se1": -0.61, "Se2": -0.5, "Se3": -0.56, "Se4": -0.59}, "mean_basin_volumes_Å3": {"Ag": 21.4, "Ga": 14.4, "Te": 28.9, "Se": 29.9}}, "structure": {"cell": {"a": 5.645, "b": 6.28, "c": 6.724, "alpha": 109.02, "beta": 109.3, "gamma": 97.01}, "sites": [["Ag", "1a", 0, 0, 0], ["Ag", "1a", 0.0691, 0.778, 0.5781], ["Ga", "1a", 0.6736, 0.2656, 0.5695], ["Te", "1a", 0.6459, 0.503, 0.1189], ["Se", "1a", 0.0475, 0.5747, 0.848], ["Se", "1a", 0.3547, 0.3948, 0.3183], ["Se", "1a", 0.5438, 0.0675, 0.785], ["Se", "1a", 0.8454, -0.0024, 0.3434]], "relaxed_in": "r²SCAN+rVV10", "starting_structure": "a calculated one from the Alexandria database"}, "ground_state": {"method": "r²SCAN+rVV10", "program": "our DFT code", "energy_above_hull_meV_per_atom": 112, "magnetic_order": "none"}, "run_times": {"this_property": ["Our DFT code, r²SCAN+rVV10 single point with Bader charges (8 atoms, 448 k-points): 62 s on 16 vCPUs (Intel Xeon)."]}}